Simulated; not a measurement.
{"title": "Ge₂H₆(g) → Ge₂H₅* + H*, at the two atoms of one dimer (bare Ge and bare Ge) on otherwise Cl-covered Ge(001)-2×1", "sort": "dissociative adsorption", "process": "epitaxy on Ge from the vapour, or its doping, pretreatment or contamination", "equation": "Ge₂H₆(g) → Ge₂H₅* + H*", "surface": "Cl-covered Ge(001)-2×1: rows of dimers, eight to a cell. Each dangling bond bears Cl, except at the reacting site. The site is the two atoms of one dimer (Ge and Ge), which are bare. What it costs to uncover a site isn't counted. In the equation, * marks a group on the surface.", "molecules": ["digermane"], "series": [{"series": "dissociative adsorption, as the cover of the other sites changes (reaction: Ge₂H₆(g) → Ge₂H₅* + H*; crystal: Ge; face: (001)-2×1; at the two atoms of one dimer (bare Ge and bare Ge))", "what_changes": "the cover of the other sites", "here": "Cl"}, {"series": "dissociative adsorption, as the crystal changes (reaction: Ge₂H₆(g) → Ge₂H₅* + H*; face: (001)-2×1; cover of the other sites: Cl; site: the two atoms of one dimer)", "what_changes": "the crystal", "here": "Ge, at the two atoms of one dimer (bare Ge and bare Ge)"}, {"series": "dissociative adsorption, as the reaction changes (crystal: Ge; face: (001)-2×1; cover of the other sites: Cl; at the two atoms of one dimer (bare Ge and bare Ge))", "what_changes": "the reaction", "here": "Ge₂H₆(g) → Ge₂H₅* + H*"}], "method": {"slab": "The slab has 7 atomic layers, and was built at the bulk's r²SCAN+rVV10 lattice constants. Its lowest two layers are held, as is the underside's ending of H. The top's reconstruction and cover were chosen, and weren't tested against others. For this record DFT relaxed all but the 64 held atoms of the slab's 158 (Ge₁₁₂H₃₂Cl₁₄), in a periodic cell of 16.00 by 16.00 Å at 90° (2.56 nm²) that is 27.5 Å high.", "dft": "Plane-wave PAW DFT in our DFT code, with a cutoff of 510 eV (around which the plane waves fade out), the single k-point (0.25, 0.25), Gaussian smearing of 0.02 eV and a dipole correction. Each gas is one molecule in a box, at the same cutoff. Structures were converged on r²SCAN+rVV10's own forces, to 0.03 eV/Å unless a doubt says otherwise, by our optimiser, in which a learned potential only chooses the next point. Each energy is then a single point with a search for lower electronic states, magnetic ones included. The values in HSE06-D3(BJ), rev-vdW-DF2 and RPBE are such single points on r²SCAN+rVV10's structures, and not those methods' own minima or saddles. RPBE has no dispersion term, so can put a state that dispersion binds, as it does a large adsorbed molecule, far too high. The values on a finer k-mesh are single points on the same structures. VASP 6.6.1 repeated r²SCAN+rVV10's single points, with its own PAW datasets and a cutoff of 600 eV.", "search": "Paths were searched with the potential PET-MAD (PET-MAD-S 1.6, learned from r²SCAN without spin), with D3(BJ) added. From 2 choices of reacting atoms it relaxed 112 poses with the bonds half made, tried to climb from 21 of them to saddles, and drove the bonds from 10 other starts, and found 4 paths, repeats included. 2 of the lowest paths were then tried in DFT. The record gives one that runs downhill from the gas if there is one, and otherwise the lowest, preferring those without side reactions. Each saddle has a negative curvature in DFT, and was followed down on both sides. A lower path, or another reaction altogether, may exist. Any barrier between the gas and the path's start wasn't searched for in DFT.", "clusters": "A value “on a cluster” is the slab's in HSE06-D3(BJ), plus the named method's less HSE06-D3(BJ)'s on H18Ge11, which is cut from each structure around the reacting atoms, with H on its 12 cut bonds. A gas is its own cluster. Those runs are our DFT code's, all-electron and scalar-relativistic, with the functionals in x2c-TZVPPall with added diffuse functions, and with no counterpoise correction. Whatever the cluster leaves out, such as most of a molecule's binding by dispersion, stays the hybrid's. As a test of the cut, the change from r²SCAN+rVV10 to HSE06-D3(BJ) in the barrier differs by 0.01 eV between cluster and slab, or 1% of that value.", "zero_point_terms": "They are harmonic, from the vibrations of 14 atoms at and around the reacting bonds, with all the others held. Each is for r²SCAN+rVV10's own states, and needn't suit a method whose value is between others.", "warnings": "The optimiser's points go through the program's interface for dynamics, which can warn of a trajectory's energy whenever the search jumps to an unrelated structure. A real change of electronic state at a given structure shows against its single point, and is then listed as a doubt."}, "known_errors": ["This sort of step missed our check against measurements. Against 3 measured activation energies of hydrides' and HCl's sticking on Si(001) and Ge(001), with zero-point terms added and the lowest of our mechanisms for each, r²SCAN+rVV10 was off by 0.33 eV on average (98% of their mean size), and too low in each. On the same structures the error was 0.26 eV (77%) in HSE06-D3(BJ), 0.21 eV (62%) in rev-vdW-DF2, 0.19 eV (57%) in RPBE. An apparent activation energy of sticking is only a rough measure of the saddle's energy from the gas.", "In 94 random steps of this kind, a second search with two to four times the tries found a path more than 0.1 eV lower, or one with no barrier, in 6, where barriers averaged 1.0 eV. Six slower ones hadn't ended, and neither search can find a mechanism that wasn't among its routes.", "On our structures, mostly of non-metals, VASP's single points repeated 133 of r²SCAN+rVV10's barriers to 0.008 eV on average (1% of their mean size), and 159 reaction energies to 0.012 eV (1%). A finer k-mesh moved such values by under 0.01 eV on average (under 1%), and by 0.17 eV at most.", "Energies are electronic ones, extrapolated to no smearing, with no zero-point, thermal or entropy terms and no spin–orbit coupling. They hold for this slab and coverage, and the slab's size wasn't varied for this case."], "reacting_bonds": {"site_and_mechanism": "Ge₂H₅ goes to a surface Ge atom and H to the other", "bonds_to_form": ["Ge160–Ge12", "H161–Ge11"], "bonds_to_break": ["Ge160–H161"]}, "outcome": "One saddle was found on the path.", "values": [{"quantity": "barrier", "definition": "The energy of the saddle less that of the path's start.", "eV": {"r²SCAN+rVV10": 0.57, "HSE06-D3(BJ)": 0.57, "rev-vdW-DF2": 0.63, "RPBE": 0.65, "ωB97M-V on a cluster": 0.71, "r²SCAN+rVV10 on a finer k-mesh": 0.57, "r²SCAN+rVV10 in VASP": 0.57}, "agreement": "The slab's 3 methods with dispersion span 0.06 eV, or 11% of r²SCAN+rVV10's value.", "zero_point_term_to_add_eV": {"r²SCAN+rVV10": -0.02}}, {"quantity": "saddle's energy from the gas", "definition": "The energy of the saddle less that of the reactants apart. It's negative where the saddle lies below the gas's level.", "eV": {"r²SCAN+rVV10": -0.28, "HSE06-D3(BJ)": -0.43, "rev-vdW-DF2": -0.15, "RPBE": 0.53, "ωB97M-V on a cluster": -0.2, "r²SCAN+rVV10 on a finer k-mesh": -0.28, "r²SCAN+rVV10 in VASP": -0.3}, "agreement": "The slab's 3 methods with dispersion agree on the sign, and span 0.28 eV, or 100% of r²SCAN+rVV10's value. RPBE, without dispersion, has the opposite sign to r²SCAN+rVV10.", "zero_point_term_to_add_eV": {"r²SCAN+rVV10": -0.02}}, {"quantity": "reverse barrier", "definition": "The energy of the saddle less that of the path's end.", "eV": {"r²SCAN+rVV10": 1.69, "HSE06-D3(BJ)": 1.66, "rev-vdW-DF2": 1.38, "RPBE": 1.41, "ωB97M-V on a cluster": 1.85, "r²SCAN+rVV10 on a finer k-mesh": 1.69, "r²SCAN+rVV10 in VASP": 1.69}, "agreement": "The slab's 3 methods with dispersion span 0.31 eV, or 18% of r²SCAN+rVV10's value.", "zero_point_term_to_add_eV": {"r²SCAN+rVV10": -0.07}}, {"quantity": "adsorption energy", "definition": "The energy of the path's start less that of the reactants apart. It's negative where the gas binds, before it reacts. Only places near the reacting sites were searched.", "eV": {"r²SCAN+rVV10": -0.86, "HSE06-D3(BJ)": -1.0, "rev-vdW-DF2": -0.79, "RPBE": -0.12, "ωB97M-V on a cluster": -0.91, "r²SCAN+rVV10 on a finer k-mesh": -0.86, "r²SCAN+rVV10 in VASP": -0.87}, "agreement": "The slab's 3 methods with dispersion agree on the sign, and span 0.21 eV, or 24% of r²SCAN+rVV10's value. RPBE, without dispersion, has the same sign as r²SCAN+rVV10.", "zero_point_term_to_add_eV": {"r²SCAN+rVV10": 0.0}}, {"quantity": "reaction energy", "definition": "The energy of the path's end less that of the reactants apart. It's negative where the step releases energy. The product is the minimum in which this path ends, and may not be the lowest.", "eV": {"r²SCAN+rVV10": -1.97, "HSE06-D3(BJ)": -2.09, "rev-vdW-DF2": -1.54, "RPBE": -0.89, "ωB97M-V on a cluster": -2.05, "r²SCAN+rVV10 on a finer k-mesh": -1.97, "r²SCAN+rVV10 in VASP": -1.99}, "agreement": "The slab's 3 methods with dispersion agree on the sign, and span 0.55 eV, or 28% of r²SCAN+rVV10's value. RPBE, without dispersion, has the same sign as r²SCAN+rVV10.", "zero_point_term_to_add_eV": {"r²SCAN+rVV10": 0.05}}, {"quantity": "reaction energy to the lowest product found", "definition": "The same equation's energy, to the lowest product of a separate search over sites and conformers, which a learned potential proposed and DFT relaxed. No path to that product was calculated. This case's series take this value. Its route or site, before it relaxed: Ge₂H₅ goes to a surface Ge atom and H to the other. In it Ge11 is bonded to Ge160, Ge23, Ge27 and Ge12; Ge12 is bonded to H161, Ge28, Ge24 and Ge11; Ge160 is bonded to H163, H162, Ge159 and Ge11; H161 is bonded to Ge12.", "eV": {"r²SCAN+rVV10": -2.1, "HSE06-D3(BJ)": -2.24, "rev-vdW-DF2": -1.67, "RPBE": -1.01, "r²SCAN+rVV10 on a finer k-mesh": -2.1, "r²SCAN+rVV10 in VASP": -2.12}, "agreement": "The slab's 3 methods with dispersion agree on the sign, and span 0.57 eV, or 27% of r²SCAN+rVV10's value. RPBE, without dispersion, has the same sign as r²SCAN+rVV10."}], "rate_constants": {"about": "log₁₀ of rates in s⁻¹ over one saddle at one site, by harmonic transition-state theory. Each takes its method's energies, and r²SCAN+rVV10's quantum vibrations of the atoms that the zero-point terms cover, with those under 50 cm⁻¹ raised to that. The spread is that of the methods with dispersion. It isn't the whole error, since tunnelling, other paths, anharmonic motion and the other atoms' entropy are left out. None is given where a barrier is too low for the theory, or from a molecule that the method binds by under 3kT. They haven't been checked against measurements, and aren't rates of growth or etching.", "tables": [{"of": "From the gas over the saddle. It's for a free site and an ideal gas at 1 Torr, and holds while adsorbed molecules mostly desorb again. None is given where they would mostly fill the site.", "rates": [{"celsius": 300, "log10_per_second": {"r²SCAN+rVV10": 3.6, "HSE06-D3(BJ)": null, "rev-vdW-DF2": 2.4, "RPBE": -3.6, "ωB97M-V on a cluster": 2.9}}, {"celsius": 400, "log10_per_second": {"r²SCAN+rVV10": 3.3, "HSE06-D3(BJ)": 4.4, "rev-vdW-DF2": 2.3, "RPBE": -2.8, "ωB97M-V on a cluster": 2.7}, "spread_in_decades": 2.1}, {"celsius": 500, "log10_per_second": {"r²SCAN+rVV10": 3.1, "HSE06-D3(BJ)": 4.0, "rev-vdW-DF2": 2.3, "RPBE": -2.2, "ωB97M-V on a cluster": 2.6}, "spread_in_decades": 1.7}]}, {"of": "From the path's start over the saddle. The molecule can desorb instead, so this doesn't rank gases by how readily they react.", "rates": [{"celsius": 300, "log10_per_second": {"r²SCAN+rVV10": 7.6, "HSE06-D3(BJ)": 7.6, "rev-vdW-DF2": 7.1, "RPBE": null, "ωB97M-V on a cluster": 6.4}, "spread_in_decades": 1.2}, {"celsius": 400, "log10_per_second": {"r²SCAN+rVV10": 8.3, "HSE06-D3(BJ)": 8.3, "rev-vdW-DF2": 7.9, "RPBE": null, "ωB97M-V on a cluster": 7.3}, "spread_in_decades": 1.0}, {"celsius": 500, "log10_per_second": {"r²SCAN+rVV10": 8.9, "HSE06-D3(BJ)": 8.9, "rev-vdW-DF2": 8.5, "RPBE": null, "ωB97M-V on a cluster": 8.0}, "spread_in_decades": 0.9}]}, {"of": "Backwards from the path's end over the saddle.", "rates": [{"celsius": 300, "log10_per_second": {"r²SCAN+rVV10": -0.9, "HSE06-D3(BJ)": -0.7, "rev-vdW-DF2": 1.7, "RPBE": 1.5, "ωB97M-V on a cluster": -2.4}, "spread_in_decades": 4.1}, {"celsius": 400, "log10_per_second": {"r²SCAN+rVV10": 1.2, "HSE06-D3(BJ)": 1.4, "rev-vdW-DF2": 3.5, "RPBE": 3.3, "ωB97M-V on a cluster": 0.0}, "spread_in_decades": 3.5}, {"celsius": 500, "log10_per_second": {"r²SCAN+rVV10": 2.8, "HSE06-D3(BJ)": 3.0, "rev-vdW-DF2": 4.8, "RPBE": 4.6, "ωB97M-V on a cluster": 1.7}, "spread_in_decades": 3.1}]}]}, "states": {"about": "All of these are r²SCAN+rVV10's, unless a key names another method. An atom's number is its place in the cell, and a bonded neighbour is any atom within about 1.3 times the sum of the covalent radii, which at a saddle can be a mere contact. Energies count from the surface before the step, with any arriving gas far away. An imaginary wavenumber is from DFT's curvature along a direction that the optimiser's model gave, so its size is a lower limit. Stiff vibrations are the harmonic ones above 1300 cm⁻¹, of the atoms around the reacting bonds alone. Bader's charges are left out where their basins were doubtful, and on a slab with covalent bonds between like atoms, where their signs can mislead. Löwdin's are on another scale, and are too positive by the electrons that their orbitals miss, as their mean shows. A slab's gap and edges are those of the whole thin slab at its k-points, surface states and underside included, so they aren't the material's own. Those points omit Γ, so they can overstate even the slab's gap, and serve only to compare states. Where a molecule has no bound empty level, its LUMO is a state of its box. The dipole is the whole cell's, and is positive where its positive end is on top.", "in_order": [{"state": "the surface before the step", "is": "a minimum", "bonded_neighbours_Å": {"Ge11": "Ge23 2.43, Ge27 2.44, Ge12 2.53", "Ge12": "Ge11 2.53, Ge28 2.53, Ge24 2.53"}, "loewdin_charges_e": {"Ge11": 0.26, "Ge12": 0.01, "mean of all atoms": 0.03}, "gap_eV": {"r²SCAN+rVV10": 1.1, "HSE06-D3(BJ)": 1.51}, "band_edges_from_the_vacuum_eV": {"r²SCAN+rVV10": {"highest_filled": -6.46, "lowest_empty": -5.36}, "HSE06-D3(BJ)": {"highest_filled": -6.7, "lowest_empty": -5.19}}, "dipole_e_Å": -1.9}, {"state": "the arriving gas", "is": "a molecule of Ge₂H₆", "lengths_Å": {"Ge160–H161": 1.52}, "stiff_vibrations_per_cm": [2136, 2141, 2145, 2146, 2155, 2156], "bonded_neighbours_Å": {"Ge160": "H162 1.52, H163 1.52, H161 1.52, Ge159 2.40", "H161": "Ge160 1.52"}, "loewdin_charges_e": {"Ge160": 0.28, "H161": -0.04, "mean of all atoms": 0.04}, "homo_lumo_gap_eV": {"r²SCAN+rVV10": 6.99, "HSE06-D3(BJ)": 7.16}}, {"state": "the path's start", "is": "a minimum", "energy_eV": -0.86, "lengths_Å": {"Ge160–Ge12": 4.51, "H161–Ge11": 1.77, "Ge160–H161": 1.64}, "stiff_vibrations_per_cm": [1792, 2149, 2157, 2174, 2184, 2192], "bonded_neighbours_Å": {"Ge11": "H161 1.77, Ge27 2.45, Ge23 2.45, Ge12 2.58", "Ge12": "Ge28 2.53, Ge24 2.53, Ge11 2.58", "Ge160": "H162 1.52, H163 1.52, H161 1.64, Ge159 2.40", "H161": "Ge160 1.64, Ge11 1.77"}, "loewdin_charges_e": {"Ge11": 0.2, "Ge12": -0.04, "Ge160": 0.41, "H161": -0.08, "mean of all atoms": 0.03}, "gap_eV": {"r²SCAN+rVV10": 1.54, "HSE06-D3(BJ)": 1.97}, "dipole_e_Å": -1.32}, {"state": "the saddle", "is": "a saddle", "energy_eV": -0.28, "lengths_Å": {"Ge160–Ge12": 3.1, "H161–Ge11": 1.62, "Ge160–H161": 1.97}, "angles_deg": {"H161–Ge160–Ge12": 73, "Ge160–H161–Ge11": 120}, "imaginary_wavenumber_per_cm": 203, "stiff_vibrations_per_cm": [1697, 2083, 2115, 2174, 2177, 2207], "bonded_neighbours_Å": {"Ge11": "H161 1.62, Ge23 2.45, Ge27 2.45, Ge12 2.53", "Ge12": "Ge28 2.49, Ge24 2.50, Ge11 2.53", "Ge160": "H163 1.52, H162 1.54, Ge159 2.41", "H161": "Ge11 1.62"}, "loewdin_charges_e": {"Ge11": 0.14, "Ge12": -0.11, "Ge160": 0.41, "H161": -0.03, "mean of all atoms": 0.03}, "gap_eV": {"r²SCAN+rVV10": 1.41, "HSE06-D3(BJ)": 1.8}, "dipole_e_Å": -1.33}, {"state": "the path's end", "is": "a minimum", "energy_eV": -1.97, "lengths_Å": {"Ge160–Ge12": 2.44, "H161–Ge11": 1.53, "Ge160–H161": 3.35}, "stiff_vibrations_per_cm": [2087, 2095, 2109, 2138, 2170, 2184], "bonded_neighbours_Å": {"Ge11": "H161 1.53, Ge27 2.43, Ge23 2.43, Ge12 2.51", "Ge12": "Ge160 2.44, Ge24 2.46, Ge28 2.46, Ge11 2.51", "Ge160": "H163 1.53, H162 1.53, Ge159 2.40, Ge12 2.44", "H161": "Ge11 1.53"}, "loewdin_charges_e": {"Ge11": 0.12, "Ge12": 0.03, "Ge160": 0.19, "H161": 0.01, "mean of all atoms": 0.03}, "gap_eV": {"r²SCAN+rVV10": 1.75, "HSE06-D3(BJ)": 2.16}, "dipole_e_Å": -1.64}]}, "structures": {"about": "Positions in Å of the reacting groups and the atoms that hold them, with the vacuum along +z. The slab is periodic in its plane, so two bonded atoms may be printed a cell apart. The minima and saddles are r²SCAN+rVV10's.", "the path's start": "Ge11 9.00 8.01 15.17; Ge12 11.50 8.01 15.84; Ge23 8.10 6.01 14.07; Ge24 11.89 6.17 14.14; Ge27 8.10 9.99 14.05; Ge28 11.89 9.83 14.13; Ge159 9.79 7.53 19.36; Ge160 7.69 7.87 18.25; H161 8.05 8.07 16.67; H162 6.74 6.69 18.16; H163 6.96 9.18 18.50; H164 10.49 6.35 18.71; H165 10.60 8.81 19.24; H166 9.45 7.23 20.81", "the saddle": "Ge11 8.93 7.98 15.23; Ge12 11.42 8.00 15.68; Ge23 8.10 6.00 14.06; Ge24 11.91 6.12 14.12; Ge27 8.09 9.98 14.08; Ge28 11.89 9.88 14.11; Ge159 11.70 7.70 19.30; Ge160 9.70 8.49 18.21; H161 8.47 7.93 16.78; H162 8.40 8.08 18.91; H163 9.64 9.96 17.79; H164 11.89 6.24 18.98; H165 12.82 8.57 18.77; H166 11.48 7.91 20.80", "the path's end": "Ge11 8.73 8.00 15.33; Ge12 11.23 8.00 15.48; Ge23 8.10 6.03 14.06; Ge24 11.88 6.06 14.11; Ge27 8.10 9.97 14.06; Ge28 11.89 9.94 14.12; Ge159 13.18 7.80 19.36; Ge160 11.26 7.94 17.92; H161 8.12 8.00 16.74; H162 10.33 6.74 18.14; H163 10.43 9.20 18.23; H164 13.99 6.56 19.03; H165 14.01 9.06 19.25; H166 12.58 7.68 20.76"}, "run_times": ["relaxations with the learned potential PET-MAD and D3(BJ) (158 atoms): 47 s on 8 vCPUs (AMD EPYC).", "r²SCAN+rVV10 relaxation in our DFT code, with the learned potential PET-MAD choosing the steps, 9 runs (158 to 166 atoms): 113 to 311 s each on 16 vCPUs (AMD EPYC, Intel Xeon).", "r²SCAN+rVV10 single point in our DFT code, with a search for lower electronic states, 12 runs (158 to 166 atoms): 208 to 642 s each on 16 vCPUs (AMD EPYC, AMD EPYC 9755, Intel Xeon, Intel Xeon 6975P-C).", "search for the step's paths with the learned potential PET-MAD and D3(BJ) (166 atoms): 1,272 s on 16 vCPUs (AMD EPYC).", "r²SCAN+rVV10 relaxation of a molecule in our DFT code, with the learned potential PET-MAD choosing the steps (8 atoms): 21 s on 8 vCPUs (AMD EPYC).", "r²SCAN+rVV10 single point of a molecule in our DFT code, with a search for lower electronic states, 2 runs (8 atoms): 20 to 29 s each on 8 vCPUs (AMD EPYC).", "r²SCAN+rVV10 search for saddles and their ends in our DFT code, with the learned potential PET-MAD choosing the steps (166 atoms): 2,512 s on 16 vCPUs (Intel Xeon).", "search for the lowest product with the learned potential PET-MAD and D3(BJ) (166 atoms): 618 s on 16 vCPUs (AMD EPYC).", "rev-vdW-DF2 single point in our DFT code, with a search for lower electronic states, 2 runs (158 to 166 atoms): 143 to 837 s each on 16 vCPUs (AMD EPYC, Intel Xeon).", "RPBE single point in our DFT code, with a search for lower electronic states, 2 runs (158 to 166 atoms): 155 to 193 s each on 16 vCPUs (AMD EPYC).", "HSE06-D3(BJ) single point in our DFT code, with a search for lower electronic states (166 atoms): 42 s on one H100.", "ωB97M-V single point in our DFT code, with a search for lower electronic states (166 atoms): 138 s on one H100.", "r²SCAN+rVV10 single point in our DFT code, with a search for lower electronic states, 2 runs (158 to 166 atoms): 491 to 753 s each on 60 vCPUs (AMD EPYC).", "rev-vdW-DF2 single point of a molecule in our DFT code, with a search for lower electronic states (8 atoms): 14 s on 8 vCPUs (AMD EPYC).", "RPBE single point of a molecule in our DFT code, with a search for lower electronic states (8 atoms): 6 s on 8 vCPUs (AMD EPYC).", "HSE06-D3(BJ) single point of a molecule in our DFT code, with a search for lower electronic states (8 atoms): 18 s on 8 vCPUs (AMD EPYC).", "HSE06-D3(BJ) single point in our DFT code, with a search for lower electronic states (158 atoms): 40 s on one H200.", "rev-vdW-DF2 single points on 3 structures in our DFT code, with a search for lower electronic states (166 atoms): 636 s on 16 vCPUs (AMD EPYC).", "RPBE single points on 3 structures in our DFT code, with a search for lower electronic states (166 atoms): 1,083 s on 16 vCPUs (AMD EPYC 9755).", "HSE06-D3(BJ) single points on 3 structures in our DFT code, with a search for lower electronic states (166 atoms): 8,520 s on 32 vCPUs (Intel Xeon).", "r²SCAN+rVV10 single points on 3 structures in our DFT code, with a search for lower electronic states (166 atoms): 1,237 s on 60 vCPUs (AMD EPYC).", "r²SCAN+rVV10 force constants by finite differences in our DFT code, 4 runs (158 to 166 atoms): 837 to 3,082 s each on 16 vCPUs (AMD EPYC, Intel Xeon).", "r²SCAN+rVV10 force constants by finite differences in our DFT code (8 atoms): 106 s on 8 vCPUs (AMD EPYC).", "single points of a molecule or a capped cluster in HSE06-D3(BJ), ωB97M-V, r²SCAN+rVV10, in a triple-zeta basis, in our DFT code, 2 runs (8 to 21 atoms): 7 to 35 s each on 8 vCPUs (AMD EPYC).", "single points of a molecule or a capped cluster in HSE06-D3(BJ), ωB97M-V, r²SCAN+rVV10, in a triple-zeta basis, in our DFT code, 3 runs (29 atoms): 49 to 70 s each on 16 vCPUs (Intel Xeon, Intel Xeon 6975P-C)."]}